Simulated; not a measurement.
{"formula": "ScRhPtCu", "space_group": "F-43m", "property": "relaxed structure and formation energy", "method": {"name": "r²SCAN", "program": "our DFT code", "known_error": "On alloys and other crystals with few anions or none in our tests, it missed measured formation enthalpies by 0.05 eV per atom and volumes by 1.5% on average. Its competing phases and elements may have used any of our builds. Put on one zero, their energies agreed within 0.13 meV per atom in nine of ten, but about one magnetic run in fifty ended in another state."}, "notes": ["A learned potential took the relaxation's first steps, and DFT finished it. No distortion of lower symmetry was looked for, except any that an order of spins or orbitals brings, so the crystal may be unstable against one.", "The values with spin–orbit coupling rest on a further run, with no atom moved. All the others leave it out. In our tests on six compounds, our DFT code and VASP differed by 0.01 eV per atom on average in the coupling's effect on the formation energy.", "The hull is built from a list of measured and predicted phases of these elements, in the same method. Most of those were relaxed by a learned potential and then loosely by DFT, which in a few left the potential's cell as it was.", "In our tests the cohesive energies of 22 transition metals missed by 0.4 eV per atom on average, and a compound carries its elements' errors in proportion.", "The states at the Fermi level are averaged over about 0.1 eV.", "The formation energy is relative to hcp Sc (ferromagnetic in r²SCAN, unlike the real metal; the moments lower that metal by about 40 meV per Sc atom), fcc Rh, fcc Pt and fcc Cu."], "values": {"formation_energy_eV_per_atom": -0.7, "energy_above_hull_meV_per_atom": 92, "cohesive_energy_eV_per_atom": 5.46, "band_gap_eV": 0.0, "states_at_fermi_level_per_eV_per_atom": 0.49, "unenhanced_sommerfeld_coefficient_mJ_per_K2_per_mol_of_atoms": 1.16, "density_g_per_cm3": 11.33, "volume_Å3_per_atom": 14.9, "magnetic_order": "none", "formation_energy_with_spin_orbit_eV_per_atom": -0.682, "band_gap_with_spin_orbit_eV": 0.0, "states_at_fermi_level_with_spin_orbit_per_eV_per_atom": 0.52, "dimensions_of_bonding": 3, "is_polar": false, "nearest_neighbours_Å": {"Rh–Cu": 2.68, "Sc–Pt": 2.68}, "neighbours": {"Sc": "4 Pt at 2.68 Å, 4 Rh at 2.68 Å and 6 Cu at 3.10 Å", "Rh": "4 Cu at 2.68 Å, 4 Sc at 2.68 Å and 6 Pt at 3.10 Å", "Pt": "4 Sc at 2.68 Å, 4 Cu at 2.68 Å and 6 Rh at 3.10 Å", "Cu": "4 Rh at 2.68 Å, 4 Pt at 2.68 Å and 6 Sc at 3.10 Å"}, "lowest_mixture_of_other_formulas": [{"formula": "ScPt2Cu", "space_group": "P4/mmm", "share_of_atoms": 0.357, "formation_energy_eV_per_atom": -0.954, "structure_is_from": "OQMD"}, {"formula": "ScRh2Pt", "space_group": "P4/mmm", "share_of_atoms": 0.286, "formation_energy_eV_per_atom": -0.83, "structure_is_from": "Alexandria"}, {"formula": "Sc5Rh6Cu", "space_group": "Immm", "share_of_atoms": 0.214, "formation_energy_eV_per_atom": -0.919, "structure_is_by_analogy": true}, {"formula": "Cu", "share_of_atoms": 0.143}], "energy_above_that_mixture_meV_per_atom": 75}, "structure": {"cell": {"a": 6.201}, "sites": [["Sc", "4a", 0, 0, 0], ["Rh", "4c", 0.25, 0.25, 0.25], ["Pt", "4d", 0.75, 0.75, 0.75], ["Cu", "4b", 0.5, 0.5, 0.5]], "relaxed_in": "r²SCAN", "before_relaxation": {"source": "a calculated one from the Alexandria database", "space_group": "F-43m", "cell": {"a": 6.264}, "sites": [["Sc", "4a", 0, 0, 0], ["Rh", "4c", 0.25, 0.25, 0.25], ["Pt", "4d", 0.75, 0.75, 0.75], ["Cu", "4b", 0.5, 0.5, 0.5]]}}, "notes_on_the_results": {"notes": ["The crystal lies 92 meV per atom above another structure of this formula, one from Alexandria in space group Pmmm. That structure has a formation energy of −0.792 eV per atom and 14.7 Å³ per atom, and is listed with 4 atoms in its primitive cell. On its own mesh of k-points, that structure's gap is zero in r²SCAN.", "No lower state came from starting with parallel or opposed spins."]}, "run_times": {"relaxation_and_ground_state": ["The learned potential PET-MAD, first guess at the structure, which DFT may not use (4 atoms): 14 s on 4 vCPUs (AMD EPYC).", "Our DFT code, r²SCAN single point, 7 runs: from 6 s (4 atoms, 8×8×8 k-mesh, light settings) to 42 s (8 atoms, 256 k-points, spin-polarised, light settings) on 4 vCPUs (Intel Xeon), summing to 2.3 min.", "Our DFT code, r²SCAN relaxation, 2 runs (4 atoms): 10 s (9×9×9 k-mesh, 4 steps) and 19 s (15×15×15 k-mesh, 2 steps) on 4 vCPUs (Intel Xeon).", "Our DFT code, r²SCAN single point with band energies (4 atoms, 9×9×9 k-mesh, bands at 132 k-points): 16 s on 4 vCPUs (Intel Xeon).", "Our DFT code, r²SCAN single point with density of states (4 atoms, 13×13×13 k-mesh): 15 s on 4 vCPUs (Intel Xeon).", "Our DFT code, r²SCAN+SOC single point with density of states (4 atoms, 13×13×13 k-mesh): 18 s on 16 vCPUs (Intel Xeon).", "Together these used 19 vCPU-minutes."]}}